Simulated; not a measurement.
{"formula": "Ba2Zn4InSn3", "space_group": "P-4m2", "property": "Bader charges", "method": {"name": "r²SCAN, with Bader's analysis of the density", "program": "our DFT code", "known_error": "In our tests on over 100 crystals, our DFT code's and VASP's mean charges of an element differed by 0.01 e in the median, and by about 0.3 e at most, in perchlorates, where our DFT code's match a calculation with all the electrons."}, "notes": ["Sites are numbered by element in the order of the structure's list, and are given only where an element's atoms differ by 0.05 e or more.", "A Bader charge is not an oxidation state: in a salt it's usually smaller, and in an alloy it also counts how the atoms share the space.", "Our own script averages the atoms' charges, and gives any maximum of the density on a bond between two like atoms of a non-metal or metalloid to those atoms.", "Electrons between the atoms, as in an electride, count as an atom's unless the density has a maximum there.", "The values leave out spin–orbit coupling."], "values": {"mean_charges_e": {"Ba": 1.24, "Zn": -0.13, "In": -0.19, "Sn": -0.59}, "charges_of_unlike_sites_e": {"Zn1": -0.03, "Zn2": -0.03, "Zn3": -0.22, "Sn1": -0.43, "Sn2": -0.68}, "mean_basin_volumes_Å3": {"Ba": 27.6, "Zn": 19.8, "In": 27.4, "Sn": 30.8}}, "structure": {"cell": {"a": 4.711, "c": 11.45}, "sites": [["Ba", "2g", 0, 0.5, 0.2412], ["Zn", "1a", 0, 0, 0], ["Zn", "1b", 0.5, 0.5, 0], ["Zn", "2g", 0, 0.5, 0.6366], ["In", "1c", 0.5, 0.5, 0.5], ["Sn", "1d", 0, 0, 0.5], ["Sn", "2g", 0, 0.5, 0.872]], "relaxed_in": "r²SCAN", "starting_structure": "a calculated one from the Alexandria database"}, "ground_state": {"method": "r²SCAN", "program": "our DFT code", "energy_above_hull_meV_per_atom": 0, "magnetic_order": "none"}, "run_times": {"this_property": ["Our DFT code, r²SCAN single point with Bader charges (10 atoms, 384 k-points): 50 s on 4 vCPUs (AMD EPYC)."]}}